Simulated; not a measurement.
{"material": "LaInO₃/SrHfO₃ on SrHfO₃(001)", "family": "junctions of perovskite oxides", "design": {"substrate": "SrHfO3", "face": "001", "first": "LaInO3", "second": "SrHfO3"}, "junction": "LaInO₃/SrHfO₃ on SrHfO₃(001)", "structure": "perovskite", "substrate": "SrHfO₃", "face": "(001)", "method": {"program": "dft", "version": "0.2.0 for most permittivities and relaxations of superlattices", "settings": "PAW at 520 eV. Each layer is relaxed in r²SCAN as a strained bulk crystal. Its band edges are those of a dielectric-dependent hybrid, which is PBE0 with its share of exact exchange set once to the inverse of the layer's electronic permittivity in r²SCAN. r²SCAN adds the shifts from a finer k-mesh and from spin–orbit coupling. The potentials at the atoms of an r²SCAN superlattice line up the two layers, whose middles are held while the interfaces relax, and the barriers are the mean of its two interfaces'."}, "check_against_measurements": {"summary": "The barrier for holes was compared with five measured junctions (Schafranek et al., 2011; Treske et al., 2015; Baniecki et al., 2017; Kim et al., 2019; Hoffmann et al., 2026), which are too few for a verdict. Two of the five are photoemission values that their authors think 0.3 and 0.4 eV too small, and two more junctions were left out since laboratories disagree. Its mean error was 0.58 eV in a value, more than the measured values' mean size of 0.34 eV, and 0.43 eV in a change between two junctions, which beats predicting no change (0.73 eV) only through one of the five. Two barriers calculated as 1.1 eV were measured as 0.16 and 0.30 eV, and one calculated as −0.54 eV as 0.15 eV. HSE06, which hadn't been chosen beforehand, did better on the same five, with 0.37 eV in a value and 0.16 eV in a change. The barrier for electrons did worse than predicting no change, with a mean error of 1.2 eV on six junctions, whose values were derived from valence offsets and gaps, or from tunnelling fits that their authors call underestimates (Kim et al., 2017 and 2019; Cho et al., 2021). Alloys and the gaps are unchecked.", "properties": {"barrier for holes": {"bar": "missed, with too few cases, an error in a change of 0.43 eV, against a bar of 0.35 and 0.73 for predicting no change, and an error in a value of 0.58 eV, against a bar of 0.17", "least_change_taken_as_resolved": "0.75 eV"}}, "failed": {"barrier for electrons": "an error in a change of 0.83 eV, against a bar of 0.13 and 0.27 for predicting no change"}}, "warnings": "An alloy is one small ordered cell, the interfaces are undoped, and the atoms don't vibrate. Whether a layer could be grown, or would relax its strain, separate or take another structure, is untested. Each bulk layer keeps a centre of inversion, so a ferroelectric is calculated unpolarised. The superlattice's free planes can polarise. In five junctions with a titanate, barring their moves in the plane changed the r²SCAN line-up by up to 0.05 eV. Relaxed in the DFT code's r²SCAN, eleven alloys' lattice constants lay from 0.1% below to 0.8% above the interpolated ones, so an alloy's strains can be out by that much. Two B cations in equal amounts are in rock-salt order, whose gap may be far from a random alloy's. The layers share an AO plane at one interface and a BO₂ plane at the other, and the barriers are the mean of the two. Those planes leave no charge even where the cations' valences differ, so any electron gas is left out.", "definitions": "The barrier for electrons is the second layer's conduction edge less the first's, and that for holes is the first's valence edge less the second's. Of the four methods, the last is the result, and the only one that the check against measurements speaks of. The substrate only sets the lattice in the plane. Strain is positive under tension, against a lattice that in an alloy is interpolated linearly between calculated ones.", "barriers_from_the_first_layer_into_the_second_eV": {"r²SCAN": {"electrons": 0.766, "holes": 0.467}, "HSE06": {"electrons": 0.923, "holes": 0.564}, "dielectric-dependent hybrid": {"electrons": 1.02, "holes": 0.677}, "that hybrid with spin–orbit coupling": {"electrons": 0.958, "holes": 0.635}}, "calculated_alignment": "straddling (type I)", "layers": [{"material": "LaInO₃", "is_an_ordered_model_of_an_alloy": false, "strains_along_the_cell_vectors_in_the_plane_percent": [-1.01, -1.01], "principal_strains_in_the_plane_percent": [-1.01, -1.01], "strain_along_the_growth_percent": 1.07, "mean_bonds_A": {"In–O": 2.162}, "mean_B_O_B_angles_degrees": {"in the plane": 144.6, "across the plane": 143.7}, "electronic_permittivity_r2scan": 4.47, "share_of_exact_exchange": 0.224, "orbitals_of_the_edges_r2scan": {"valence": {"O 2p": 0.933, "In 4d": 0.056, "La 4f": 0.008}, "conduction": {"O 2s": 0.249, "O 2p": 0.157, "In 5s": 0.338, "La 5s": 0.022, "La 6s": 0.223, "La 4f": 0.009}}, "gap_eV": {"r²SCAN": 3.529, "HSE06": 4.354, "dielectric-dependent hybrid": 4.844, "that hybrid with spin–orbit coupling": 4.844}, "structure_before_relaxing_A": {"symbols": ["O", "O", "O", "O", "O", "O", "O", "O", "O", "O", "O", "O", "In", "In", "In", "In", "La", "La", "La", "La"], "cell": [[5.78, 0.0, 0.0], [0.0, 5.78, 0.0], [0.0, 0.0, 8.307468]], "positions": [[1.3005, 1.5895, -0.207702], [4.1905, 1.3005, 0.207702], [1.5895, 4.4795, -0.207702], [4.4795, 4.1905, 0.207702], [0.288979, 0.0, 2.076867], [2.601021, 2.89, 2.076867], [1.3005, 1.5895, 4.361436], [4.1905, 1.3005, 3.946032], [1.5895, 4.4795, 4.361436], [4.4795, 4.1905, 3.946032], [-0.288979, 0.0, 6.230601], [3.178979, 2.89, 6.230601], [0.0, 0.0, 0.0], [2.89, 2.89, 0.0], [0.0, 0.0, 4.153734], [2.89, 2.89, 4.153734], [2.89, 0.0, 2.076867], [0.0, 2.89, 2.076867], [2.89, 0.0, 6.230601], [0.0, 2.89, 6.230601]]}, "structure_after_relaxing_A": {"symbols": ["O", "O", "O", "O", "O", "O", "O", "O", "O", "O", "O", "O", "In", "In", "In", "In", "La", "La", "La", "La"], "cell": [[5.78, 0.0, 0.0], [0.0, 5.78, 0.0], [0.0, 0.0, 8.345301]], "positions": [[1.153358, 1.733922, 7.839746], [4.043358, 1.156078, 0.505555], [1.736642, 4.623922, 7.839746], [4.626642, 4.046078, 0.505555], [0.641637, 0.235419, 2.086325], [2.248363, 3.125419, 2.086325], [1.153358, 1.733922, 4.678206], [4.043358, 1.156078, 3.667095], [1.736642, 4.623922, 4.678206], [4.626642, 4.046078, 3.667095], [5.138363, -0.235419, 6.258976], [3.531637, 2.654581, 6.258976], [0.0, -0.0, 0.0], [2.89, 2.89, 0.0], [-0.0, -0.0, 4.172651], [2.89, 2.89, 4.172651], [2.966932, -0.268753, 2.086325], [-0.076932, 2.621247, 2.086325], [2.813068, 0.268753, 6.258976], [0.076932, 3.158753, 6.258976]]}}, {"material": "SrHfO₃", "is_an_ordered_model_of_an_alloy": false, "strains_along_the_cell_vectors_in_the_plane_percent": [0.0, 0.0], "principal_strains_in_the_plane_percent": [0.0, 0.0], "strain_along_the_growth_percent": -0.1, "mean_bonds_A": {"Hf–O": 2.082}, "mean_B_O_B_angles_degrees": {"in the plane": 158.0, "across the plane": 157.3}, "electronic_permittivity_r2scan": 4.08, "share_of_exact_exchange": 0.245, "orbitals_of_the_edges_r2scan": {"valence": {"O 2p": 0.979, "Hf 5p": 0.009, "Hf 4f": 0.009}, "conduction": {"O 2p": 0.023, "Hf 5d": 0.977}}, "gap_eV": {"r²SCAN": 4.762, "HSE06": 5.842, "dielectric-dependent hybrid": 6.542, "that hybrid with spin–orbit coupling": 6.437}, "structure_before_relaxing_A": {"symbols": ["O", "O", "O", "O", "O", "O", "O", "O", "O", "O", "O", "O", "Hf", "Hf", "Hf", "Hf", "Sr", "Sr", "Sr", "Sr"], "cell": [[5.78, 0.0, 0.0], [0.0, 5.78, 0.0], [0.0, 0.0, 8.174]], "positions": [[1.3005, 1.5895, -0.204354], [4.1905, 1.3005, 0.204354], [1.5895, 4.4795, -0.204354], [4.4795, 4.1905, 0.204354], [0.288995, 0.0, 2.0435], [2.601005, 2.89, 2.0435], [1.3005, 1.5895, 4.291354], [4.1905, 1.3005, 3.882646], [1.5895, 4.4795, 4.291354], [4.4795, 4.1905, 3.882646], [-0.288995, 0.0, 6.1305], [3.178995, 2.89, 6.1305], [0.0, 0.0, 0.0], [2.89, 2.89, 0.0], [0.0, 0.0, 4.087], [2.89, 2.89, 4.087], [2.89, 0.0, 2.0435], [0.0, 2.89, 2.0435], [2.89, 0.0, 6.1305], [0.0, 2.89, 6.1305]]}, "structure_after_relaxing_A": {"symbols": ["O", "O", "O", "O", "O", "O", "O", "O", "O", "O", "O", "O", "Hf", "Hf", "Hf", "Hf", "Sr", "Sr", "Sr", "Sr"], "cell": [[5.78, 0.0, 0.0], [0.0, 5.78, 0.0], [0.0, 0.0, 8.165971]], "positions": [[1.258834, 1.631939, 7.868337], [4.148834, 1.258061, 0.297634], [1.631166, 4.521939, 7.868337], [4.521166, 4.148061, 0.297634], [0.401186, 0.085236, 2.041493], [2.488814, 2.975236, 2.041493], [1.258834, 1.631939, 4.380619], [4.148834, 1.258061, 3.785352], [1.631166, 4.521939, 4.380619], [4.521166, 4.148061, 3.785352], [5.378814, -0.085236, 6.124478], [3.291186, 2.804764, 6.124478], [0.0, -0.0, 0.0], [2.89, 2.89, 0.0], [0.0, -0.0, 4.082985], [2.89, 2.89, 4.082985], [2.920669, -0.14694, 2.041493], [-0.030669, 2.74306, 2.041493], [2.859331, 0.14694, 6.124478], [0.030669, 3.03694, 6.124478]]}}], "superlattice": {"thicknesses_A": {"LaInO₃": 22.9, "SrHfO₃": 26.5}, "atoms_held": [1, 3, 6, 8, 11, 14, 17, 20, 23, 26, 29, 31, 34, 36, 39, 42, 45, 48, 51, 53, 56, 59, 63, 66, 70, 73, 76, 79, 82, 85, 89, 92, 95, 98, 102, 105, 108, 111, 115, 118], "structure_before_relaxing_A": {"symbols": ["O", "O", "O", "O", "O", "O", "O", "O", "O", "O", "O", "O", "O", "O", "O", "O", "O", "O", "O", "O", "O", "O", "O", "O", "O", "O", "O", "O", "O", "O", "O", "O", "O", "In", "In", "In", "In", "In", "In", "In", "In", "In", "In", "In", "La", "La", "La", "La", "La", "La", "La", "La", "La", "La", "La", "O", "O", "O", "O", "O", "O", "O", "O", "O", "O", "O", "O", "O", "O", "O", "O", "O", "O", "O", "O", "O", "O", "O", "O", "O", "O", "O", "O", "O", "O", "O", "O", "O", "O", "O", "O", "O", "O", "O", "Hf", "Hf", "Hf", "Hf", "Hf", "Hf", "Hf", "Hf", "Hf", "Hf", "Hf", "Hf", "Hf", "Sr", "Sr", "Sr", "Sr", "Sr", "Sr", "Sr", "Sr", "Sr", "Sr", "Sr", "Sr", "Sr"], "cell": [[5.78, 0.0, 0.0], [0.0, 5.78, 0.0], [0.0, 0.0, 49.488984]], "positions": [[1.153358, 1.733922, 48.983428], [1.153358, 1.733922, 7.839746], [1.153358, 1.733922, 16.185047], [4.043358, 1.156078, 8.850856], [4.043358, 1.156078, 17.196157], [1.736642, 4.623922, 48.983428], [1.736642, 4.623922, 7.839746], [1.736642, 4.623922, 16.185047], [4.626642, 4.046078, 8.850856], [4.626642, 4.046078, 17.196157], [0.641637, 0.235419, 2.086325], [0.641637, 0.235419, 10.431626], [0.641637, 0.235419, 18.776927], [2.248363, 3.125419, 2.086325], [2.248363, 3.125419, 10.431626], [2.248363, 3.125419, 18.776927], [1.153358, 1.733922, 4.678206], [1.153358, 1.733922, 13.023507], [1.153358, 1.733922, 21.368808], [4.043358, 1.156078, 3.667095], [4.043358, 1.156078, 12.012396], [4.043358, 1.156078, 20.357697], [1.736642, 4.623922, 4.678206], [1.736642, 4.623922, 13.023507], [1.736642, 4.623922, 21.368808], [4.626642, 4.046078, 3.667095], [4.626642, 4.046078, 12.012396], [4.626642, 4.046078, 20.357697], [5.138363, 5.544581, 6.258976], [5.138363, 5.544581, 14.604277], [3.531637, 2.654581, 6.258976], [3.531637, 2.654581, 14.604277], [3.531637, 2.654581, 22.949578], [0.0, 0.0, -0.0], [0.0, 0.0, 8.345301], [0.0, 0.0, 16.690602], [2.89, 2.89, 8.345301], [2.89, 2.89, 16.690602], [0.0, 0.0, 4.172651], [0.0, 0.0, 12.517952], [0.0, 0.0, 20.863253], [2.89, 2.89, 4.172651], [2.89, 2.89, 12.517952], [2.89, 2.89, 20.863253], [2.966932, 5.511247, 2.086325], [2.966932, 5.511247, 10.431626], [2.966932, 5.511247, 18.776927], [5.703068, 2.621247, 2.086325], [5.703068, 2.621247, 10.431626], [5.703068, 2.621247, 18.776927], [2.813068, 0.268753, 6.258976], [2.813068, 0.268753, 14.604277], [0.076932, 3.158753, 6.258976], [0.076932, 3.158753, 14.604277], [0.076932, 3.158753, 22.949578], [1.258834, 1.631939, 24.693437], [1.258834, 1.631939, 32.859408], [1.258834, 1.631939, 41.025379], [4.148834, 1.258061, 25.288705], [4.148834, 1.258061, 33.454676], [4.148834, 1.258061, 41.620647], [4.148834, 1.258061, 0.297634], [1.631166, 4.521939, 24.693437], [1.631166, 4.521939, 32.859408], [1.631166, 4.521939, 41.025379], [4.521166, 4.148061, 25.288705], [4.521166, 4.148061, 33.454676], [4.521166, 4.148061, 41.620647], [4.521166, 4.148061, 0.297634], [0.401186, 0.085236, 27.032564], [0.401186, 0.085236, 35.198535], [0.401186, 0.085236, 43.364506], [2.488814, 2.975236, 27.032564], [2.488814, 2.975236, 35.198535], [2.488814, 2.975236, 43.364506], [1.258834, 1.631939, 29.37169], [1.258834, 1.631939, 37.537661], [1.258834, 1.631939, 45.703632], [4.148834, 1.258061, 28.776423], [4.148834, 1.258061, 36.942394], [4.148834, 1.258061, 45.108365], [1.631166, 4.521939, 29.37169], [1.631166, 4.521939, 37.537661], [1.631166, 4.521939, 45.703632], [4.521166, 4.148061, 28.776423], [4.521166, 4.148061, 36.942394], [4.521166, 4.148061, 45.108365], [5.378814, 5.694764, 22.949578], [5.378814, 5.694764, 31.115549], [5.378814, 5.694764, 39.28152], [5.378814, 5.694764, 47.447491], [3.291186, 2.804764, 31.115549], [3.291186, 2.804764, 39.28152], [3.291186, 2.804764, 47.447491], [0.0, 0.0, 24.991071], [0.0, 0.0, 33.157042], [0.0, 0.0, 41.323013], [2.89, 2.89, 24.991071], [2.89, 2.89, 33.157042], [2.89, 2.89, 41.323013], [2.89, 2.89, 0.0], [0.0, 0.0, 29.074056], [0.0, 0.0, 37.240027], [0.0, 0.0, 45.405998], [2.89, 2.89, 29.074056], [2.89, 2.89, 37.240027], [2.89, 2.89, 45.405998], [2.920669, 5.63306, 27.032564], [2.920669, 5.63306, 35.198535], [2.920669, 5.63306, 43.364506], [5.749331, 2.74306, 27.032564], [5.749331, 2.74306, 35.198535], [5.749331, 2.74306, 43.364506], [2.859331, 0.14694, 22.949578], [2.859331, 0.14694, 31.115549], [2.859331, 0.14694, 39.28152], [2.859331, 0.14694, 47.447491], [0.030669, 3.03694, 31.115549], [0.030669, 3.03694, 39.28152], [0.030669, 3.03694, 47.447491]]}, "structure_after_relaxing_A": {"symbols": ["O", "O", "O", "O", "O", "O", "O", "O", "O", "O", "O", "O", "O", "O", "O", "O", "O", "O", "O", "O", "O", "O", "O", "O", "O", "O", "O", "O", "O", "O", "O", "O", "O", "In", "In", "In", "In", "In", "In", "In", "In", "In", "In", "In", "La", "La", "La", "La", "La", "La", "La", "La", "La", "La", "La", "O", "O", "O", "O", "O", "O", "O", "O", "O", "O", "O", "O", "O", "O", "O", "O", "O", "O", "O", "O", "O", "O", "O", "O", "O", "O", "O", "O", "O", "O", "O", "O", "O", "O", "O", "O", "O", "O", "O", "Hf", "Hf", "Hf", "Hf", "Hf", "Hf", "Hf", "Hf", "Hf", "Hf", "Hf", "Hf", "Hf", "Sr", "Sr", "Sr", "Sr", "Sr", "Sr", "Sr", "Sr", "Sr", "Sr", "Sr", "Sr", "Sr"], "cell": [[5.78, 0.0, 0.0], [0.0, 5.78, 0.0], [0.0, 0.0, 49.488984]], "positions": [[1.180045, 1.783464, 49.223467], [1.153358, 1.733922, 7.839746], [1.153055, 1.729879, 16.175375], [4.043358, 1.156078, 8.850856], [4.036554, 1.14991, 17.203182], [1.793581, 4.617646, 49.211699], [1.736642, 4.623922, 7.839746], [1.733466, 4.621717, 16.180003], [4.626642, 4.046078, 8.850856], [4.624584, 4.045698, 17.212042], [0.608262, 0.215704, 2.11043], [0.641637, 0.235419, 10.431626], [0.631312, 0.234041, 18.768607], [2.310364, 3.08445, 2.059335], [2.248363, 3.125419, 10.431626], [2.250578, 3.117246, 18.761848], [1.152269, 1.746329, 4.663802], [1.153358, 1.733922, 13.023507], [1.095187, 1.757846, 21.306456], [4.041308, 1.163742, 3.666591], [4.043358, 1.156078, 12.012396], [4.026144, 1.142126, 20.386819], [1.744549, 4.632821, 4.659492], [1.736642, 4.623922, 13.023507], [1.656987, 4.549827, 21.331512], [4.626104, 4.048632, 3.65667], [4.626642, 4.046078, 12.012396], [4.610613, 4.027178, 20.421202], [5.138557, 5.544122, 6.258546], [5.138363, 5.544581, 14.604277], [3.533552, 2.654474, 6.260325], [3.531637, 2.654581, 14.604277], [3.448269, 2.771825, 22.990905], [0.018723, -0.006871, 0.006986], [0.0, 0.0, 8.345301], [-0.004914, 0.00033, 16.689672], [2.89, 2.89, 8.345301], [2.889864, 2.887617, 16.689228], [-0.010129, 0.003016, 4.178151], [0.0, 0.0, 12.517952], [8e-05, -0.006522, 20.855945], [2.901037, 2.897758, 4.175008], [2.89, 2.89, 12.517952], [2.859994, 2.869196, 20.858968], [2.947035, 5.541567, 2.079046], [2.966932, 5.511247, 10.431626], [2.955, 5.505437, 18.784748], [5.719597, 2.625655, 2.072465], [5.703068, 2.621247, 10.431626], [5.702226, 2.622698, 18.798246], [2.810437, 0.269882, 6.257054], [2.813068, 0.268753, 14.604277], [0.079665, 3.157111, 6.257689], [0.076932, 3.158753, 14.604277], [0.059285, 3.147033, 22.862936], [1.215867, 1.686527, 24.614107], [1.258834, 1.631939, 32.859408], [1.259336, 1.631524, 41.022096], [4.134644, 1.263976, 25.345578], [4.148834, 1.258061, 33.454676], [4.148172, 1.259472, 41.619754], [4.060748, 1.249577, 0.495371], [1.607629, 4.516181, 24.644415], [1.631166, 4.521939, 32.859408], [1.629852, 4.520838, 41.024719], [4.522119, 4.154343, 25.332422], [4.521166, 4.148061, 33.454676], [4.518611, 4.149113, 41.621054], [4.542062, 4.067683, 0.490296], [0.425267, 0.104332, 27.026996], [0.401186, 0.085236, 35.198535], [0.403033, 0.089712, 43.365718], [2.47498, 2.980039, 27.027625], [2.488814, 2.975236, 35.198535], [2.484492, 2.972795, 43.367902], [1.263636, 1.634666, 29.376237], [1.258834, 1.631939, 37.537661], [1.2617, 1.637894, 45.716089], [4.156703, 1.268791, 28.774849], [4.148834, 1.258061, 36.942394], [4.151136, 1.271903, 45.09652], [1.630785, 4.524433, 29.369556], [1.631166, 4.521939, 37.537661], [1.632133, 4.523061, 45.705804], [4.516055, 4.161202, 28.76973], [4.521166, 4.148061, 36.942394], [4.5119, 4.155064, 45.092812], [5.288252, 5.603941, 22.996417], [5.38126, 5.696647, 31.112183], [5.378814, 5.694764, 39.28152], [5.333651, 5.659992, 47.420818], [3.291992, 2.809322, 31.112981], [3.291186, 2.804764, 39.28152], [3.315555, 2.785721, 47.470212], [-0.025359, 0.028755, 24.984312], [0.0, 0.0, 33.157042], [0.00038, 0.000593, 41.328965], [2.907479, 2.906361, 24.985089], [2.89, 2.89, 33.157042], [2.888681, 2.890005, 41.324029], [2.853287, 2.893437, -0.005882], [0.004494, 0.005453, 29.070809], [0.0, 0.0, 37.240027], [-0.007029, 0.008502, 45.421037], [2.889097, 2.892484, 29.071907], [2.89, 2.89, 37.240027], [2.892093, 2.895614, 45.402332], [2.924889, 5.630594, 27.054808], [2.920669, 5.63306, 35.198535], [2.919572, 5.634311, 43.365613], [5.747555, 2.750423, 27.044919], [5.749331, 2.74306, 35.198535], [5.746284, 2.743677, 43.365941], [2.828182, 0.210077, 22.88288], [2.86098, 0.148148, 31.119546], [2.859331, 0.14694, 39.28152], [2.855874, 0.166452, 47.426027], [0.03151, 3.039568, 31.119501], [0.030669, 3.03694, 39.28152], [0.032882, 3.080004, 47.43515]]}}, "run_times": ["r²SCAN relaxation of a strained layer in the DFT code, 4 runs (20 atoms): 47 to 96 s each on 16 vCPUs (Intel Xeon).", "r²SCAN bands and permittivity of a strained layer in the DFT code, 2 runs (20 atoms): 124 to 187 s each on 16 vCPUs (Intel Xeon).", "r²SCAN, HSE06, dielectric-dependent hybrid and spin–orbit levels of a strained layer in the DFT code, 2 runs (20 atoms): 177 to 363 s each on 16 vCPUs (AMD EPYC).", "r²SCAN relaxation of the superlattice (120 atoms): 357 s on 16 vCPUs (Intel Xeon)."]}